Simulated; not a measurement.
{"formula": "Sr3SeS2", "space_group": "Immm", "property": "Seebeck coefficient against doping and temperature", "of": {"carriers": "electrons"}, "method": {"name": "Boltzmann equation at a constant relaxation time, on r²SCAN's bands with spin–orbit coupling and without rVV10", "program": "The DFT code and BoltzTraP2 26.3.1", "known_error": "In our only tests with gaps over 1 eV in r²SCAN, on three oxides and TiCoSb, whose gaps reach 2.2 eV, it fell short of all 14 measured coefficients, typically by a third."}, "notes": ["BoltzTraP2 interpolated the bands from 304 k-points that symmetry leaves distinct, and misses further points near the edges by about 1 meV.", "Each mass is that of one parabolic band with as many electrons and the same conductivity or Seebeck coefficient.", "The values without an axis are for grains of all orientations side by side.", "While one sign of carrier conducts, the coefficient depends on how the relaxation time changes with energy, and not on its length. The second set of values has scattering in proportion to the density of states, which in doped crystals missed measurements by more, nearly always falling short, and sometimes had the wrong sign.", "The highest power factor is sought among the dopings of 10¹⁷ to 10²¹ per cm³ that give the coefficient the carriers' own sign, and leave the Fermi level within 0.5 eV of the gap.", "Doping only moves the Fermi level in the static crystal's bands, which is crude at 10²¹ per cm³. Phonon drag and polarons are left out, and whether the crystal can be so doped or so heated isn't calculated.", "The remaining notes are on the crystal's structure and ground state.", "The gap in r²SCAN+rVV10 is typically 20 to 30% too narrow, by our tests."], "structure": {"cell": {"a": 4.304, "b": 6.098, "c": 12.926}, "sites": [["Sr", "2a", 0, 0, 0], ["Sr", "4i", 0, 0, 0.3279], ["Se", "2d", 0.5, 0, 0.5], ["S", "4j", 0.5, 0, 0.166]], "relaxed_in": "r²SCAN+rVV10", "starting_structure": "a calculated one from the Alexandria database"}, "values": {"net_doping_per_cm3": [1e+18, 1e+19, 1e+20, 1e+21], "seebeck_coefficient_microvolt_per_K": {"300 K": [-495, -300, -124, -30], "600 K": [-584, -387, -198, -60], "900 K": [-637, -439, -245, -88]}, "seebeck_coefficient_with_scattering_by_density_of_states_microvolt_per_K": {"300 K": [-443, -251, -91, -18], "600 K": [-536, -340, -156, -38], "900 K": [-589, -392, -201, -57]}, "seebeck_coefficient_by_axis_microvolt_per_K": {"a": {"300 K": [-497, -301, -125, -31], "600 K": [-587, -389, -200, -61], "900 K": [-639, -441, -248, -88]}, "b": {"300 K": [-492, -296, -124, -30], "600 K": [-584, -387, -198, -60], "900 K": [-638, -440, -247, -88]}, "c": {"300 K": [-497, -301, -124, -29], "600 K": [-583, -385, -195, -59], "900 K": [-633, -435, -241, -89]}}, "conductivity_over_relaxation_time_1e18_per_ohm_m_s": {"300 K": [0.068, 0.68, 6.7, 59], "600 K": [0.066, 0.66, 6.5, 59], "900 K": [0.064, 0.64, 6.4, 59]}, "conductivity_over_relaxation_time_by_axis_1e18_per_ohm_m_s": {"a": {"300 K": [0.067, 0.67, 6.7, 62], "600 K": [0.066, 0.66, 6.6, 62], "900 K": [0.065, 0.65, 6.5, 61]}, "b": {"300 K": [0.071, 0.71, 6.9, 63], "600 K": [0.068, 0.68, 6.7, 62], "900 K": [0.067, 0.66, 6.6, 62]}, "c": {"300 K": [0.066, 0.66, 6.6, 52], "600 K": [0.064, 0.64, 6.3, 53], "900 K": [0.062, 0.62, 6.1, 53]}}, "fermi_level_above_the_conduction_band_bottom_eV": {"300 K": [-0.08, -0.02, 0.07, 0.34], "600 K": [-0.22, -0.1, 0.04, 0.34], "900 K": [-0.38, -0.2, 0.0, 0.33]}, "conductivity_mass_in_electron_masses": {"300 K": [0.41, 0.42, 0.42, 0.48], "600 K": [0.43, 0.43, 0.43, 0.48], "900 K": [0.44, 0.44, 0.44, 0.48]}, "seebeck_mass_in_electron_masses": {"300 K": [1.0, 1.0, 1.0, 1.0], "600 K": [1.0, 1.0, 1.0, 1.0], "900 K": [1.0, 1.0, 1.0, 1.0]}, "highest_power_factor_over_relaxation_time_1e10_W_per_m_K2_s": {"300 K": 10, "600 K": 28, "900 K": 49}, "doping_at_that_power_factor_per_cm3": {"300 K": 9e+19, "600 K": 2e+20, "900 K": 4e+20}, "seebeck_coefficient_at_that_power_factor_microvolt_per_K": {"300 K": -134, "600 K": -139, "900 K": -139}, "gap_of_these_bands_eV": 2.69}, "ground_state": {"method": "r²SCAN+rVV10", "program": "dft", "energy_above_hull_meV_per_atom": 7, "magnetic_order": "none"}, "notes_on_the_results": {"notes": ["The bands have a gap of 2.69 eV, against a gap of 2.75 eV without spin–orbit coupling.", "Within 0.3 eV of their bottom, the conduction bands have minima at the zone-boundary point k = (0.5, 0, 0.5) (2 valleys) and at the zone-boundary point k = (0, 0, 1) (one valley, 0.01 eV higher). Here k is in the reciprocal axes of the conventional cell. Valleys with a barrier of under 15 meV between them count as one."]}, "run_times": {"this_property": ["r²SCAN single point, 2 runs (6 atoms): 7 s (72 k-points) and 11 s (240 k-points) on 4 vCPUs (AMD EPYC).", "r²SCAN single point with band energies, 2 runs (6 atoms, 72 k-points): 8 s (bands at 33 k-points) and 12 s (bands at 78 k-points) on 4 vCPUs (AMD EPYC).", "r²SCAN+SOC single point with band energies, 3 runs (6 atoms, 72 k-points): from 10 s (bands at 48 k-points) to 27 s (bands at 146 k-points) on 16 vCPUs (Intel Xeon), summing to 58 s.", "BoltzTraP2, band interpolation and Boltzmann transport (6 atoms, 10 bands, 304 irreducible k-points): 5 s on 4 vCPUs (Intel Xeon).", "BoltzTraP2, band interpolation and search for valleys (6 atoms, 10 bands, 304 irreducible k-points): 3 s on 4 vCPUs (Intel Xeon).", "Together these used 19 vCPU-minutes."]}}